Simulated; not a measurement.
{"formula": "Ba4Sr3In", "space_group": "P4/mmm", "property": "Bader charges", "method": {"name": "r²SCAN, with Bader's analysis of the density", "program": "our DFT code", "known_error": "In our tests on over 100 crystals, our DFT code's and VASP's mean charges of an element differed by 0.01 e in the median, and by about 0.3 e at most, in perchlorates, where our DFT code's match a calculation with all the electrons."}, "notes": ["Sites are numbered by element in the order of the structure's list, and are given only where an element's atoms differ by 0.05 e or more.", "A Bader charge is not an oxidation state: in a salt it's usually smaller, and in an alloy it also counts how the atoms share the space.", "Our own script averages the atoms' charges, and gives any maximum of the density on a bond between two like atoms of a non-metal or metalloid to those atoms.", "Electrons between the atoms, as in an electride, count as an atom's unless the density has a maximum there."], "caution": "The crystal's structure or ground state is in some doubt; see the notes after the results.", "structure": {"cell": {"a": 4.221, "c": 25.293}, "sites": [["Ba", "2g", 0, 0, 0.1382], ["Ba", "2g", 0, 0, 0.4173], ["Sr", "1c", 0.5, 0.5, 0], ["Sr", "2h", 0.5, 0.5, 0.2755], ["In", "1d", 0.5, 0.5, 0.5]], "relaxed_in": "r²SCAN", "starting_structure": "a calculated one from the Alexandria database"}, "values": {"mean_charges_e": {"Ba": 0.64, "Sr": -0.33, "In": -1.57}, "charges_of_unlike_sites_e": {"Ba1": 0.37, "Ba2": 0.91}, "mean_basin_volumes_Å3": {"Ba": 47.3, "Sr": 69.2, "In": 53.7}}, "ground_state": {"method": "r²SCAN", "program": "our DFT code", "energy_above_hull_meV_per_atom": 27, "magnetic_order": "antiferromagnetic"}, "notes_on_the_results": {"notes": ["The remaining notes are on the crystal's structure and ground state.", "DFT often gives a metal weak moments that the real one lacks, so this one's may not be real."]}, "run_times": {"this_property": ["Our DFT code, r²SCAN single point with Bader charges (16 atoms, 144 k-points, spin-polarised): 2.7 min on 16 vCPUs (AMD EPYC)."]}}